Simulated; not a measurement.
{"formula": "Sr8NiPd2", "space_group": "C2/m", "property": "relaxed structure and formation energy", "method": {"name": "r²SCAN+rVV10", "program": "dft", "known_error": "On crystals of molecules or chains in our tests, it missed measured formation enthalpies by 0.07 eV per atom and volumes by 3% on average. Its competing phases and elements may have used any of our builds. Put on one zero, their energies agreed within 0.13 meV per atom in nine of ten, but about one magnetic run in fifty ended in another state."}, "notes": ["A learned potential took the relaxation's first steps, and DFT finished it. No distortion of lower symmetry was looked for, except any that an order of spins or orbitals brings, so the crystal may be unstable against one.", "The hull is built from a list of measured and predicted phases of these elements, in the same method. Most of those were relaxed by a learned potential and then loosely by DFT, which in a few left the potential's cell as it was.", "In our tests the cohesive energies of 22 transition metals missed by 0.4 eV per atom on average, and a compound carries its elements' errors in proportion.", "The states at the Fermi level are averaged over about 0.1 eV.", "A label such as Sr1 counts that element's sites, in the structure's order.", "Our list of phases has no other structure of this formula, so none was compared."], "caution": "Some of these results are doubtful; see the notes after them.", "structure": {"cell": {"a": 14.24, "b": 7.874, "c": 8.054, "beta": 89.67}, "sites": [["Sr", "4i", 0.1982, 0, 0.1159], ["Sr", "4i", 0.2881, 0, 0.6031], ["Sr", "8j", 0.0374, 0.2411, 0.7428], ["Ni", "2a", 0, 0, 0], ["Pd", "4i", 0.0959, 0, 0.4513]], "relaxed_in": "r²SCAN+rVV10", "before_relaxation": {"source": "a calculated one from the Alexandria database", "space_group": "C2/m", "cell": {"a": 14.382, "b": 7.893, "c": 8.116, "beta": 90.38}, "sites": [["Sr", "4i", 0.1972, 0, 0.1166], ["Sr", "4i", 0.2901, 0, 0.6052], ["Sr", "8j", 0.0392, 0.2413, 0.7423], ["Ni", "2a", 0, 0, 0], ["Pd", "4i", 0.0977, 0, 0.4514]]}}, "values": {"formation_energy_eV_per_atom": -0.148, "energy_above_hull_meV_per_atom": 105, "cohesive_energy_eV_per_atom": 2.82, "band_gap_eV": 0.0, "states_at_fermi_level_per_eV_per_atom": 0.58, "unenhanced_sommerfeld_coefficient_mJ_per_K2_per_mol_of_atoms": 1.37, "density_g_per_cm3": 3.58, "volume_Å3_per_atom": 41.04, "magnetic_order": "ferromagnetic", "kind_of_order_is_decided_in_this_method": false, "net_moment_μB_per_formula_unit": 0.38, "dimensions_of_bonding": 1, "is_polar": false, "nearest_neighbours_Å": {"Pd–Pd": 2.84, "Sr–Ni": 2.86, "Sr–Pd": 3.0}, "neighbours": {"Sr1": "1 Ni at 2.98 Å and 1 Pd at 3.06 Å (Ni–Sr–Pd 80°)", "Sr2": "1 Pd at 3.00 Å", "Sr3": "1 Ni at 2.86 Å and 2 Pd at 3.11 and 3.13 Å", "Ni": "6 Sr (4 at 2.86 and 2 at 2.98 Å) [octahedron, angles 83 to 97°]", "Pd": "1 Pd at 2.84 Å and 6 Sr at 3.00 to 3.13 Å"}, "shortest_distances_of_other_pairs_Å": {"Sr–Sr": 3.8, "Ni–Pd": 3.89}, "lowest_mixture_of_other_formulas": [{"formula": "Sr6Pd", "space_group": "Pnma", "share_of_atoms": 0.463, "formation_energy_eV_per_atom": -0.204, "structure_is_from": "Alexandria"}, {"formula": "Sr7Pd3", "space_group": "Pnma", "share_of_atoms": 0.386, "formation_energy_eV_per_atom": -0.401, "structure_is_by_analogy": true}, {"formula": "Sr2Ni3", "space_group": "P-3m1", "share_of_atoms": 0.151, "formation_energy_eV_per_atom": -0.024, "structure_is_from": "OQMD"}], "energy_above_that_mixture_meV_per_atom": 105}, "notes_on_the_results": {"notes": ["The strongest bonds, judged by their lengths, form chains, and the shortest contact between those is Sr–Sr at 4.08 Å.", "The formation energy is relative to fcc Sr (ferromagnetic in r²SCAN+rVV10, unlike the real metal; the moments lower that metal by about 8 meV per Sr atom), ferromagnetic fcc Ni and fcc Pd (ferromagnetic in r²SCAN+rVV10, unlike the real metal; the moments lower that metal by about 10 meV per Pd atom).", "The magnetic order is undecided, since no order with opposed spins was tried. DFT often gives a metal weak moments that the real one lacks, so this one's may not be real.", "The Sr–Sr contact of 4.08 Å isn't counted as a bond, but is at most 5% longer than the bonds in Sr metal, so the crystal's bonding may well be three-dimensional after all."]}, "run_times": {"relaxation_and_ground_state": ["The learned potential PET-OMat, first guess at the structure, which DFT may not use (11 atoms): 11 s on 4 vCPUs (AMD EPYC).", "r²SCAN+rVV10 single point (11 atoms, 3×3×3 k-mesh, spin-polarised): 2.1 min on 4 vCPUs (Intel Xeon).", "r²SCAN+rVV10 single point, 3 runs (11 atoms, 90 k-points, light settings): from 7 s to 31 s (spin-polarised) on 16 vCPUs (AMD EPYC), summing to 51 s.", "r²SCAN+rVV10 relaxation, 3 runs (11 atoms): from 20 s (200 k-points, 4 steps) to 2.6 min (90 k-points, spin-polarised, 5 steps) on 16 vCPUs, summing to 4.0 min.", "r²SCAN+rVV10 single point with band energies (11 atoms, 200 k-points, bands at 139 k-points, spin-polarised): 63 s on 16 vCPUs (AMD EPYC).", "Together these used 1.7 vCPU-hours."]}}